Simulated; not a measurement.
{"formula": "FeON", "space_group": "I4/mmm", "property": "effective masses", "method": {"name": "r²SCAN without spin–orbit coupling or phonons, as the bare bands' conductivity masses, averaged over each edge's carriers at 300 K", "program": "The DFT code and BoltzTraP2 26.3.1", "known_error": "We have no test on magnets or on bands as narrow as its electrons', whose masses depend strongly on the functional, and whose real carriers often hop as small polarons."}, "notes": ["A carrier's mass is the harmonic mean over directions.", "The distance to the next band is the least at one k-point, among the states within 0.1 eV of the edge.", "The masses are averaged over magnetic domains.", "The moments are held in their order, which a real crystal may have lost at 300 K. Another order, even of nearly the same energy, can halve or double a heavy mass.", "The remaining notes are on the crystal's structure and ground state.", "r²SCAN can choose the wrong magnetic order, or give one to a crystal that really has none."], "caution": "Some of these results are doubtful; see the notes after them.", "values": {"electron_mass_mₑ": 3.9, "electron_masses_by_direction_mₑ": {"in the ab plane": 4.0, "along c": 3.6}, "electron_density_of_states_mass_mₑ": 9.0, "effective_density_of_conduction_states_at_300_K_per_cm3": 6.8e+20, "distance_to_the_next_conduction_band_of_its_spin_eV": 0.04, "hole_mass_mₑ": 2.5, "hole_masses_by_direction_mₑ": {"in the ab plane": 1.7, "along c": 23}, "hole_density_of_states_mass_mₑ": 3.6, "effective_density_of_valence_states_at_300_K_per_cm3": 1.7e+20, "distance_to_the_next_valence_band_of_its_spin_eV": 0.28}, "structure": {"cell": {"a": 2.929, "c": 14.755}, "sites": [["Fe", "4e", 0, 0, 0.1663], ["O", "4e", 0, 0, 0.3119], ["N", "4e", 0, 0, 0.0387]], "relaxed_in": "r²SCAN", "starting_structure": "a calculated one from the Alexandria database"}, "ground_state": {"method": "r²SCAN", "program": "dft", "energy_above_hull_meV_per_atom": 151, "magnetic_order": "antiferromagnetic"}, "notes_on_the_results": {"notes": ["HSE06 puts a band edge in another valley, so the masses may differ from these.", "The gap of these bands, 0.35 eV, is well under HSE06's, 1.44, but HSE06 can overstate the gaps of such compounds, so either may be the nearer.", "The real crystal may be a metal, without these band edges.", "The magnetic cell is twice as large as the crystal's primitive cell. That folds the bands, so the next band can be the same one, brought from another wavevector.", "The remaining notes are on the crystal's structure and ground state.", "The crystal's relaxation began in space group Fmmm with 6 atoms in the primitive cell, and ended within 0.03 Å of the higher symmetry of space group I4/mmm.", "In its magnetic order, a distortion strains the crystal by up to 0.5% and shifts atoms by up to 0.01 Å, which is averaged out in the structure that is given.", "Without a U, the gap in r²SCAN of a compound with moments on an open d shell can be several times too narrow."]}, "run_times": {"this_property": ["r²SCAN single point with band energies, 5 runs (12 atoms, 336 k-points, spin-polarised): from 17 s (bands at 264 k-points) to 35 s (bands at 320 k-points) on 16 vCPUs, summing to 1.9 min.", "BoltzTraP2, band interpolation and Boltzmann transport (12 atoms, 12 bands, 742 irreducible k-points): 26 s on 4 vCPUs (AMD EPYC).", "Together these used 32 vCPU-minutes."]}}